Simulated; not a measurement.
{"formula": "Tl2(IO3)3", "space_group": "P-1", "property": "point defect", "of": {"defect": "N on O's site", "site": ["O", "2i", 0.4665, 0.6195, 0.8097]}, "method": {"name": "HSE06 supercell at one k-point, with the atoms held where r²SCAN left them after a search in PBEsol, and corrected for its size", "program": "VASP 6.6.1, with our DFT code for the band gap and the permittivities, and pydefect 0.10.1 for the correction"}, "notes": ["Only the nearest neighbours are listed, so longer bonds may be left out.", "The remaining notes are on the crystal's structure and ground state.", "The gap in r²SCAN is typically 20 to 30% too narrow, by our tests."], "caution": "Some of these results are doubtful; see the notes after them.", "structure": {"cell": {"a": 7.129, "b": 7.147, "c": 10.664, "alpha": 87.61, "beta": 72.51, "gamma": 72.22}, "sites": [["Tl", "1a", 0, 0, 0], ["Tl", "1e", 0.5, 0.5, 0], ["Tl", "2i", 0.1652, 0.0381, 0.5979], ["I", "2i", 0.034, 0.5246, 0.8108], ["I", "2i", 0.4129, 0.4474, 0.3686], ["I", "2i", 0.4463, 0.9645, 0.1926], ["O", "2i", 0.0426, 0.5487, 0.3213], ["O", "2i", 0.081, 0.2112, 0.1817], ["O", "2i", 0.1577, 0.5466, 0.0491], ["O", "2i", 0.2859, 0.1461, 0.8118], ["O", "2i", 0.3219, 0.8375, 0.326], ["O", "2i", 0.3384, 0.5608, 0.61], ["O", "2i", 0.4145, 0.1987, 0.4112], ["O", "2i", 0.4335, 0.827, 0.0536], ["O", "2i", 0.4665, 0.6195, 0.8097]], "relaxed_in": "r²SCAN", "starting_structure": "a calculated one from the Materials Project"}, "values": {"host_band_gap_eV": 2.96, "stable_charges": [3, 2, 0, -1], "further_charges_may_be_stable": true, "transition_levels": [{"charges": "+3/+2", "above_valence_band_eV": 0.48, "below_conduction_band_eV": 2.48}, {"charges": "+2/0", "above_valence_band_eV": 1.76, "below_conduction_band_eV": 1.2}, {"charges": "0/-1", "above_valence_band_eV": 1.85, "below_conduction_band_eV": 1.11}]}, "ground_state": {"method": "r²SCAN", "program": "our DFT code", "energy_above_hull_meV_per_atom": 0, "magnetic_order": "none"}, "notes_on_the_results": {"notes": ["Charges from +3 to −1 were calculated, in a supercell of 84 atoms whose images lie 11.5 Å apart. There, at one mean-value k-point, away from Γ, VASP relaxed 20 defect structures with PBEsol, and then, with r²SCAN, the best at each charge that the defect held. A relaxation stops, often at its first step in the second functional, once it is predicted to gain under 4 meV more in the first or 8 meV in the second, and that gain is counted. One that runs out of steps may have up to 50 meV left. The size correction (after Kumagai and Oba) uses a static permittivity of 11.2 to 18.8 by axis. Of three sites it is on the one that is lowest at a charge of −1, by 0.33 and 0.47 eV in PBEsol. Its other charges were started only there, and on another site its levels may differ. Of the nine sites that O has, only three were calculated.", "VASP then ran HSE06 on five of the defect's structures and on the perfect cell, with the atoms held. Those are the states that were stable in r²SCAN or might become so, and the hybrid hasn't tested any other charge. The valence-band top is the perfect cell's highest level, moved by r²SCAN's step from its k-point to the true top, and the gap of 3.0 eV is HSE06's by our DFT code. These values leave out spin–orbit coupling, which hardly changes the ground state's gap.", "As the Fermi level rises through the gap, the defect's charge goes from +3 to +2, then 0, then −1. (+3/+2) lies 0.48 eV above the valence-band top and 2.48 eV below the conduction-band bottom. (+2/0) lies 1.76 eV above the valence-band top and 1.20 eV below the conduction-band bottom. It takes more than one electron at once, but there the charge +1 lies 0.03 eV higher, so near that a negative U isn't shown. (0/−1) lies 1.85 eV above the valence-band top and 1.11 eV below the conduction-band bottom.", "Counting from the valence-band top, the study from r²SCAN's energies, in the same gap, has (+3/+2) at 0.46 eV; (+2/−1) at 1.63 eV.", "At a charge of −1, it has 1 O at 1.22 Å and 1 Tl at 2.30 Å, where O had 1 I at 1.85 Å and 1 Tl at 2.22 Å (of which 1 I is now 2.48 Å away), and lies 0.4 Å off the site, and 2 O atoms have moved 2.2 to 2.4 Å towards the defect's site. At a charge of 0, with one unpaired electron and 85% of the atoms' spin on one N and one O, it has 1 O at 1.23 Å and 1 Tl at 2.31 Å, where O had 1 I at 1.85 Å and 1 Tl at 2.22 Å (of which 1 I is now 2.33 Å away), and 2 O atoms have moved 2.2 to 2.3 Å towards the defect's site. At a charge of +2, with one unpaired electron and 81% of the atoms' spin on one N and one O, it has 1 O at 1.23 Å, where O had 1 I at 1.85 Å and 1 Tl at 2.22 Å (of which 1 Tl is now 2.47 Å away and 1 I is now 2.43 Å away), and lies 0.5 Å off the site, and one O atom has moved 2.4 Å towards the defect's site. At a charge of +3, it has 1 O at 1.19 Å, where O had 1 I at 1.85 Å and 1 Tl at 2.22 Å (of which 1 Tl is now 2.49 Å away and 1 I is now 2.34 Å away), and lies 0.6 Å off the site, and one O atom has moved 1.7 Å towards the defect's site.", "At a charge of −1, HSE06 leaves a force of 1.9 eV/Å, net of any in the perfect cell, on an atom, so that state might gain up to some tenths of an eV by relaxing.", "In the study in r²SCAN, the last hole at a charge of +3 is bound hardly more deeply, if at all, than one that traps itself in the perfect crystal, which gains 0.83 eV with its self-interaction avoided. So it may belong or pass to the host, and that charge may not be stable. In such a compound of Tl, HSE06's gap may be too wide as well as too narrow, and the levels' depths err with it."], "on_the_method": {"known_error": "Only two deep acceptors' levels were checked, which were 0.06 and 0.13 eV deeper than measured."}}, "run_times": {"this_property": ["Our DFT code, r²SCAN single point, 2 runs (28 atoms): 10 s (24 k-points) and 15 s (90 k-points) on 16 vCPUs.", "Our DFT code, HSE06 single point with band energies (28 atoms, 24 k-points, bands at 5 k-points): 4.7 min on 32 vCPUs (Intel Xeon).", "Our DFT code, r²SCAN single point with band energies (28 atoms, 48 k-points, bands at 4 k-points): 11 s on 16 vCPUs (AMD EPYC).", "Our DFT code, r²SCAN DFPT Γ-point phonons, permittivity and Born charges with their ground state (28 atoms, 32 k-points, further k-points of its own for the field's response): 96 s on 16 vCPUs (AMD EPYC).", "pydefect, finite-size charge corrections, 25 runs: 2 to 3 s each on 4 vCPUs, summing to 60 s.", "Its runs, timed or not, include those on the perfect crystal, and the semilocal search for the defect's structures."]}}